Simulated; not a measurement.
{"formula": "Ba2Rh5Si4", "space_group": "Fmmm", "property": "relaxed structure and formation energy", "method": {"name": "r²SCAN", "program": "dft", "known_error": "On alloys and other crystals with few anions or none in our tests, it missed measured formation enthalpies by 0.05 eV per atom and volumes by 1.5% on average. Its competing phases and elements may have used any of our builds. Put on one zero, their energies agreed within 0.13 meV per atom in nine of ten, but about one magnetic run in fifty ended in another state."}, "notes": ["A learned potential took the relaxation's first steps, and DFT finished it. No distortion of lower symmetry was looked for, except any that an order of spins or orbitals brings, so the crystal may be unstable against one.", "The hull is built from a list of measured and predicted phases of these elements, in the same method. Most of those were relaxed by a learned potential and then loosely by DFT, which in a few left the potential's cell as it was.", "In our tests the cohesive energies of 22 transition metals missed by 0.4 eV per atom on average, and a compound carries its elements' errors in proportion.", "The states at the Fermi level are averaged over about 0.1 eV.", "A label such as Rh1 counts that element's sites, in the structure's order.", "The formation energy is relative to bcc Ba, fcc Rh and diamond Si.", "Our list of phases has no other structure of this formula, so none was compared."], "values": {"formation_energy_eV_per_atom": -0.853, "energy_above_hull_meV_per_atom": 60, "cohesive_energy_eV_per_atom": 5.39, "band_gap_eV": 0.0, "states_at_fermi_level_per_eV_per_atom": 0.55, "unenhanced_sommerfeld_coefficient_mJ_per_K2_per_mol_of_atoms": 1.3, "density_g_per_cm3": 7.22, "volume_Å3_per_atom": 18.84, "magnetic_order": "none", "dimensions_of_bonding": 3, "is_polar": false, "nearest_neighbours_Å": {"Rh–Si": 2.38, "Ba–Rh": 3.4}, "neighbours": {"Ba": "10 Rh (4 at 3.40, 2 at 3.43 and 4 at 3.52 Å), 8 Si (4 at 3.41, 2 at 3.55 and 2 at 3.66 Å) and 1 Ba at 3.58 Å", "Rh1": "4 Si at 2.44 Å, 4 Rh at 3.03 Å and 4 Ba at 3.43 Å", "Rh2": "4 Si at 2.41 Å, 6 Rh (2 at 2.92, 2 at 3.03 and 2 at 3.35 Å) and 4 Ba at 3.52 Å", "Rh3": "4 Si at 2.38 Å, 2 Rh at 2.92 Å and 4 Ba at 3.40 Å [2 more Rh at 3.35 Å]", "Si": "5 Rh (2 at 2.38, 2 at 2.41 and 1 at 2.44 Å), 4 Si (1 at 3.39, 2 at 3.43 and 1 at 3.51 Å) and 4 Ba (2 at 3.41, 1 at 3.55 and 1 at 3.66 Å)"}, "lowest_mixture_of_other_formulas": [{"formula": "BaRh3Si2", "space_group": "Imma", "share_of_atoms": 0.545, "formation_energy_eV_per_atom": -0.876, "structure_is_by_analogy": true}, {"formula": "BaRh2Si2", "space_group": "P2_1/c", "share_of_atoms": 0.455, "formation_energy_eV_per_atom": -0.959, "structure_is_from": "the Materials Project"}], "energy_above_that_mixture_meV_per_atom": 60}, "structure": {"cell": {"a": 5.841, "b": 10.604, "c": 13.384}, "sites": [["Ba", "8i", 0, 0, 0.3662], ["Rh", "4a", 0, 0, 0], ["Rh", "8e", 0.25, 0.25, 0], ["Rh", "8f", 0.25, 0.25, 0.25], ["Si", "16m", 0, 0.1653, 0.1266]], "relaxed_in": "r²SCAN", "before_relaxation": {"source": "a calculated one from the Alexandria database", "space_group": "Fmmm", "cell": {"a": 5.883, "b": 10.673, "c": 13.46}, "sites": [["Ba", "8i", 0, 0, 0.3657], ["Rh", "4a", 0, 0, 0], ["Rh", "8e", 0.25, 0.25, 0], ["Rh", "8f", 0.25, 0.25, 0.25], ["Si", "16m", 0, 0.1638, 0.1271]]}}, "notes_on_the_results": {"notes": ["No lower state came from starting with parallel or opposed spins."]}, "run_times": {"relaxation_and_ground_state": ["The learned potential PET-MAD, first guess at the structure, which DFT may not use (11 atoms): 10 s on 4 vCPUs (Intel Xeon).", "r²SCAN single point, 8 runs (11 atoms): from 10 s (160 k-points, light settings) to 20 s (160 k-points, spin-polarised, light settings) on 4 vCPUs (AMD EPYC), summing to 2.0 min.", "r²SCAN single point, 4 runs: from 12 s (11 atoms, 480 k-points) to 27 s (22 atoms, 96 k-points, spin-polarised, light settings) on 16 vCPUs (AMD EPYC), summing to 78 s.", "r²SCAN relaxation (11 atoms, 240 k-points, 7 steps): 14 s on 16 vCPUs (AMD EPYC).", "r²SCAN single point with band energies (11 atoms, 240 k-points, bands at 223 k-points): 17 s on 16 vCPUs (AMD EPYC).", "Together these used 38 vCPU-minutes."]}}